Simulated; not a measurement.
{"formula": "Cs2LiScCl6", "space_group": "R-3m", "property": "electronic permittivity and Born charges", "method": {"name": "HSE06 perturbation theory, with the ions held, on the structure from r²SCAN+rVV10", "program": "dft", "known_error": "In our tests of HSE06 on 19 crystals without moments, the electronic permittivity was typically 2% from the measured one, and at worst 35% too low."}, "notes": ["Those differ slightly, which adds to the error of any difference between the runs, and can by itself fail a check.", "The indices and the reflectance, at normal incidence, hold well below the gap and above the vibrations, and the polarisability is by Clausius and Mossotti's relation. A single permittivity is a mean over directions, and the single index and the reflectance follow from the mean electronic permittivity. The principal indices are listed lowest first, and the birefringence is their spread.", "Tensors have x along a and y in the plane of a and b, and a Born tensor is that of the atom at its site's listed position, with a row for each direction of the field. An element's sites are numbered in the structure's order.", "The structure's stability wasn't tested in HSE06.", "The remaining notes are on the crystal's structure and ground state.", "The gap of a halide in r²SCAN+rVV10 is typically 25 to 35% too narrow, by our tests."], "caution": "Some of these results are doubtful; see the notes after them.", "structure": {"cell": {"a": 7.224, "c": 35.647}, "sites": [["Cs", "6c", 0, 0, 0.1261], ["Cs", "6c", 0, 0, 0.2893], ["Li", "6c", 0, 0, 0.4109], ["Sc", "3a", 0, 0, 0], ["Sc", "3b", 0, 0, 0.5], ["Cl", "18h", 0.1588, 0.8412, 0.4583], ["Cl", "18h", 0.1627, 0.8373, 0.0401]], "relaxed_in": "r²SCAN+rVV10", "starting_structure": "a measured one from the Crystallography Open Database"}, "values": {"electronic_permittivity": 2.89, "refractive_index": 1.7, "principal_refractive_indices": [1.699, 1.699, 1.705], "birefringence": 0.006, "reflectance_below_the_gap": 0.067, "electronic_polarisability_Å3_per_formula_unit": 24.8, "electronic_permittivity_tensor": [[2.89, 0, 0], [0, 2.89, 0], [0, 0, 2.91]], "born_charges_e": [{"site": "Cs1", "mean": 1.34, "tensor": [[1.36, 0, 0], [0, 1.36, 0], [0, 0, 1.31]]}, {"site": "Cs2", "mean": 1.38, "tensor": [[1.42, 0, 0], [0, 1.42, 0], [0, 0, 1.32]]}, {"site": "Li", "mean": 1.27, "tensor": [[1.2, 0, 0], [0, 1.2, 0], [0, 0, 1.43]]}, {"site": "Sc1", "mean": 3.54, "tensor": [[3.59, 0, 0], [0, 3.59, 0], [0, 0, 3.45]]}, {"site": "Sc2", "mean": 3.33, "tensor": [[3.21, 0, 0], [0, 3.21, 0], [0, 0, 3.58]]}, {"site": "Cl1", "mean": -1.21, "tensor": [[-1.32, 0.26, 0.37], [0.26, -1.03, -0.21], [0.33, -0.19, -1.29]]}, {"site": "Cl2", "mean": -1.27, "tensor": [[-1.5, 0.37, -0.51], [0.37, -1.07, 0.29], [-0.49, 0.28, -1.23]]}]}, "ground_state": {"method": "r²SCAN+rVV10", "program": "dft", "energy_above_hull_meV_per_atom": 0, "magnetic_order": "none"}, "notes_on_the_results": {"notes": ["The field's k-mesh was a little too coarse. So HSE06's response is corrected by two thirds of the change that r²SCAN shows from that mesh to a converged one, since HSE06's electronic permittivity changed by about that share in our tests. Uncorrected, the mean electronic permittivity is 2.87."]}, "run_times": {"this_property": ["HSE06 single point (20 atoms, 4 k-points): 5 s on 16 vCPUs (AMD EPYC).", "HSE06 DFPT permittivity and Born charges with their ground state (20 atoms, 4 k-points): 4.0 min on 16 vCPUs (AMD EPYC).", "r²SCAN DFPT permittivity and Born charges with their ground state (20 atoms, 4 k-points): 3.8 min on 4 vCPUs (Intel Xeon).", "r²SCAN DFPT permittivity and Born charges with their ground state (20 atoms, 25 k-points, further k-points of its own for the field's response): 18 s on 16 vCPUs (AMD EPYC).", "Together these used 86 vCPU-minutes."]}}